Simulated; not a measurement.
{"series": "On amorphous AlF₃, SiL₄ hands one L to one Al atom, and leaves with one of the surface's halogen atoms", "what_changes": "the ligand L", "about": "These values are gathered from the members' own records, and the series may have further members that aren't given here. A pair of members is compared in the methods that have both. The methods disagree on it if two put it in opposite orders, each by more than any stated margin, and it's otherwise too close to tell if one is within that margin. Signs are counted likewise. A percentage is null where the mean size is within the margin. Agreement between methods doesn't show that they're right.", "quantities": [{"quantity": "the barrier from the lowest earlier minimum on the surface to the saddle, in eV", "methods_and_checks": ["A model of a step in thermal atomic layer etching. Materials and reagents are varied systematically, so this pair needn't be a known or workable etch. A star marks what is bound to the surface. Each gas is the one written molecule, though some would condense or form dimers, as those of Al and Ga do strongly. Plane-wave PAW DFT on slabs in the DFT code, with no zero-point terms. A learned potential proposed the structures, r²SCAN+rVV10 converged them, and any other method is a single point on those. This sort missed our check against the temperatures at which chlorosilanes begin to exchange Cl for F on fluoride powders, which tests only an order. Over 14 cases, the path's highest point over the free reagent in r²SCAN+rVV10 put 16 of 22 like pairs (73%) in the measured order, where the mark was 75% and chance gives 50%. No other reagent or sort of surface was tested. Si(CH₃)₄, which doesn't react, lay above SiCl₄ on 5 of the 5 fluorides that have both values, where the mark was 5 of 6. No single step's measured barrier was found. RPBE has no dispersion term, so can put a state that dispersion binds, as it does a large adsorbed molecule, far too high. The methods' agreement is therefore also counted without it. A search with twice the effort and another seed led DFT to a highest saddle or a product over 0.1 eV lower in 8 of 28 repeated cases (by up to 1.19 eV), and to another sort of outcome in 3. On bare oxides alone, it found a lower one in 4 of 7. "], "members": [{"member": "CH₃", "note": "F* + Si(CH₃)₄ → CH₃* + SiF(CH₃)₃. Si goes to a terminal F of the same Al atom. Its own record lists a doubt.", "r²SCAN+rVV10": 1.95, "HSE06-D3(BJ)": 2.04, "rev-vdW-DF2": 1.86, "RPBE": 2.07, "ωB97M-V": 1.92}, {"member": "Cl", "note": "F* + SiCl₄ → Cl* + SiFCl₃. Si goes to a terminal F of the same Al atom. No path was converged up to one of its minima, so a higher saddle may lie there. Its own record lists a doubt. It counts from the gas bound at another site.", "r²SCAN+rVV10": 1.1, "HSE06-D3(BJ)": 1.15, "rev-vdW-DF2": 1.04, "RPBE": 0.96, "ωB97M-V": 1.1}], "agreement": {"margin": 0.03, "all methods but RPBE": {"on_each_member's_sign": {"agree": 2, "disagree": 0}, "on_each_pair's_order": {"agree": 1, "disagree": 0}}, "all methods": {"on_each_member's_sign": {"agree": 2, "disagree": 0}, "on_each_pair's_order": {"agree": 1, "disagree": 0}}, "HSE06-D3(BJ) against r²SCAN+rVV10": {"on_each_member's_sign": {"agree": 2, "disagree": 0}, "on_each_pair's_order": {"agree": 1, "disagree": 0}, "mean_difference": 0.07, "mean_absolute_difference_as_percent_of_the_mean_size": 4.6, "mean_absolute_difference_in_changes_between_members_as_percent_of_their_mean_size": 4.7}, "rev-vdW-DF2 against r²SCAN+rVV10": {"on_each_member's_sign": {"agree": 2, "disagree": 0}, "on_each_pair's_order": {"agree": 1, "disagree": 0}, "mean_difference": -0.075, "mean_absolute_difference_as_percent_of_the_mean_size": 4.9, "mean_absolute_difference_in_changes_between_members_as_percent_of_their_mean_size": 3.5}, "ωB97M-V against r²SCAN+rVV10": {"on_each_member's_sign": {"agree": 2, "disagree": 0}, "on_each_pair's_order": {"agree": 1, "disagree": 0}, "mean_difference": -0.015, "mean_absolute_difference_as_percent_of_the_mean_size": 1.0, "mean_absolute_difference_in_changes_between_members_as_percent_of_their_mean_size": 3.5}, "RPBE against r²SCAN+rVV10": {"on_each_member's_sign": {"agree": 2, "disagree": 0}, "on_each_pair's_order": {"agree": 1, "disagree": 0}, "mean_difference": -0.01, "mean_absolute_difference_as_percent_of_the_mean_size": 8.5, "mean_absolute_difference_in_changes_between_members_as_percent_of_their_mean_size": 30.6}}}, {"quantity": "the largest rise on the whole way from the reactants to the products, any desorption included, in eV", "methods_and_checks": ["A model of a step in thermal atomic layer etching. Materials and reagents are varied systematically, so this pair needn't be a known or workable etch. A star marks what is bound to the surface. Each gas is the one written molecule, though some would condense or form dimers, as those of Al and Ga do strongly. Plane-wave PAW DFT on slabs in the DFT code, with no zero-point terms. A learned potential proposed the structures, r²SCAN+rVV10 converged them, and any other method is a single point on those. This sort missed our check against the temperatures at which chlorosilanes begin to exchange Cl for F on fluoride powders, which tests only an order. Over 14 cases, the path's highest point over the free reagent in r²SCAN+rVV10 put 16 of 22 like pairs (73%) in the measured order, where the mark was 75% and chance gives 50%. No other reagent or sort of surface was tested. Si(CH₃)₄, which doesn't react, lay above SiCl₄ on 5 of the 5 fluorides that have both values, where the mark was 5 of 6. No single step's measured barrier was found. RPBE has no dispersion term, so can put a state that dispersion binds, as it does a large adsorbed molecule, far too high. The methods' agreement is therefore also counted without it. A search with twice the effort and another seed led DFT to a highest saddle or a product over 0.1 eV lower in 8 of 28 repeated cases (by up to 1.19 eV), and to another sort of outcome in 3. On bare oxides alone, it found a lower one in 4 of 7. "], "members": [{"member": "CH₃", "note": "F* + Si(CH₃)₄ → CH₃* + SiF(CH₃)₃. Si goes to a terminal F of the same Al atom. Its own record lists a doubt.", "r²SCAN+rVV10": 1.95, "HSE06-D3(BJ)": 2.04, "rev-vdW-DF2": 1.86, "RPBE": 2.07, "ωB97M-V": 1.92}, {"member": "Cl", "note": "F* + SiCl₄ → Cl* + SiFCl₃. Si goes to a terminal F of the same Al atom. No path was converged up to one of its minima, so a higher saddle may lie there. Its own record lists a doubt. It counts from the gas bound at another site.", "r²SCAN+rVV10": 1.1, "HSE06-D3(BJ)": 1.15, "rev-vdW-DF2": 1.04, "RPBE": 1.14, "ωB97M-V": 1.1}], "agreement": {"margin": 0.03, "all methods but RPBE": {"on_each_member's_sign": {"agree": 2, "disagree": 0}, "on_each_pair's_order": {"agree": 1, "disagree": 0}}, "all methods": {"on_each_member's_sign": {"agree": 2, "disagree": 0}, "on_each_pair's_order": {"agree": 1, "disagree": 0}}, "HSE06-D3(BJ) against r²SCAN+rVV10": {"on_each_member's_sign": {"agree": 2, "disagree": 0}, "on_each_pair's_order": {"agree": 1, "disagree": 0}, "mean_difference": 0.07, "mean_absolute_difference_as_percent_of_the_mean_size": 4.6, "mean_absolute_difference_in_changes_between_members_as_percent_of_their_mean_size": 4.7}, "rev-vdW-DF2 against r²SCAN+rVV10": {"on_each_member's_sign": {"agree": 2, "disagree": 0}, "on_each_pair's_order": {"agree": 1, "disagree": 0}, "mean_difference": -0.075, "mean_absolute_difference_as_percent_of_the_mean_size": 4.9, "mean_absolute_difference_in_changes_between_members_as_percent_of_their_mean_size": 3.5}, "ωB97M-V against r²SCAN+rVV10": {"on_each_member's_sign": {"agree": 2, "disagree": 0}, "on_each_pair's_order": {"agree": 1, "disagree": 0}, "mean_difference": -0.015, "mean_absolute_difference_as_percent_of_the_mean_size": 1.0, "mean_absolute_difference_in_changes_between_members_as_percent_of_their_mean_size": 3.5}, "RPBE against r²SCAN+rVV10": {"on_each_member's_sign": {"agree": 2, "disagree": 0}, "on_each_pair's_order": {"agree": 1, "disagree": 0}, "mean_difference": 0.08, "mean_absolute_difference_as_percent_of_the_mean_size": 5.2, "mean_absolute_difference_in_changes_between_members_as_percent_of_their_mean_size": 9.4}}}, {"quantity": "the saddle's energy from the gas, in eV", "methods_and_checks": ["A model of a step in thermal atomic layer etching. Materials and reagents are varied systematically, so this pair needn't be a known or workable etch. A star marks what is bound to the surface. Each gas is the one written molecule, though some would condense or form dimers, as those of Al and Ga do strongly. Plane-wave PAW DFT on slabs in the DFT code, with no zero-point terms. A learned potential proposed the structures, r²SCAN+rVV10 converged them, and any other method is a single point on those. This sort missed our check against the temperatures at which chlorosilanes begin to exchange Cl for F on fluoride powders, which tests only an order. Over 14 cases, the path's highest point over the free reagent in r²SCAN+rVV10 put 16 of 22 like pairs (73%) in the measured order, where the mark was 75% and chance gives 50%. No other reagent or sort of surface was tested. Si(CH₃)₄, which doesn't react, lay above SiCl₄ on 5 of the 5 fluorides that have both values, where the mark was 5 of 6. No single step's measured barrier was found. RPBE has no dispersion term, so can put a state that dispersion binds, as it does a large adsorbed molecule, far too high. The methods' agreement is therefore also counted without it. A search with twice the effort and another seed led DFT to a highest saddle or a product over 0.1 eV lower in 8 of 28 repeated cases (by up to 1.19 eV), and to another sort of outcome in 3. On bare oxides alone, it found a lower one in 4 of 7. "], "members": [{"member": "CH₃", "note": "F* + Si(CH₃)₄ → CH₃* + SiF(CH₃)₃. Si goes to a terminal F of the same Al atom. Its own record lists a doubt.", "r²SCAN+rVV10": 1.25, "HSE06-D3(BJ)": 1.33, "rev-vdW-DF2": 1.3, "RPBE": 2.07, "ωB97M-V": 1.25}, {"member": "Cl", "note": "F* + SiCl₄ → Cl* + SiFCl₃. Si goes to a terminal F of the same Al atom. No path was converged up to one of its minima, so a higher saddle may lie there. Its own record lists a doubt.", "r²SCAN+rVV10": 0.36, "HSE06-D3(BJ)": 0.41, "rev-vdW-DF2": 0.46, "RPBE": 1.14, "ωB97M-V": 0.38}], "agreement": {"margin": 0.03, "all methods but RPBE": {"on_each_member's_sign": {"agree": 2, "disagree": 0}, "on_each_pair's_order": {"agree": 1, "disagree": 0}}, "all methods": {"on_each_member's_sign": {"agree": 2, "disagree": 0}, "on_each_pair's_order": {"agree": 1, "disagree": 0}}, "HSE06-D3(BJ) against r²SCAN+rVV10": {"on_each_member's_sign": {"agree": 2, "disagree": 0}, "on_each_pair's_order": {"agree": 1, "disagree": 0}, "mean_difference": 0.065, "mean_absolute_difference_as_percent_of_the_mean_size": 8.1, "mean_absolute_difference_in_changes_between_members_as_percent_of_their_mean_size": 3.4}, "rev-vdW-DF2 against r²SCAN+rVV10": {"on_each_member's_sign": {"agree": 2, "disagree": 0}, "on_each_pair's_order": {"agree": 1, "disagree": 0}, "mean_difference": 0.075, "mean_absolute_difference_as_percent_of_the_mean_size": 9.3, "mean_absolute_difference_in_changes_between_members_as_percent_of_their_mean_size": 5.6}, "ωB97M-V against r²SCAN+rVV10": {"on_each_member's_sign": {"agree": 2, "disagree": 0}, "on_each_pair's_order": {"agree": 1, "disagree": 0}, "mean_difference": 0.01, "mean_absolute_difference_as_percent_of_the_mean_size": 1.2, "mean_absolute_difference_in_changes_between_members_as_percent_of_their_mean_size": 2.2}, "RPBE against r²SCAN+rVV10": {"on_each_member's_sign": {"agree": 2, "disagree": 0}, "on_each_pair's_order": {"agree": 1, "disagree": 0}, "mean_difference": 0.8, "mean_absolute_difference_as_percent_of_the_mean_size": 99.4, "mean_absolute_difference_in_changes_between_members_as_percent_of_their_mean_size": 4.5}}}, {"quantity": "the adsorption energy, in eV", "methods_and_checks": ["A model of a step in thermal atomic layer etching. Materials and reagents are varied systematically, so this pair needn't be a known or workable etch. A star marks what is bound to the surface. Each gas is the one written molecule, though some would condense or form dimers, as those of Al and Ga do strongly. Plane-wave PAW DFT on slabs in the DFT code, with no zero-point terms. A learned potential proposed the structures, r²SCAN+rVV10 converged them, and any other method is a single point on those. This sort missed our check against the temperatures at which chlorosilanes begin to exchange Cl for F on fluoride powders, which tests only an order. Over 14 cases, the path's highest point over the free reagent in r²SCAN+rVV10 put 16 of 22 like pairs (73%) in the measured order, where the mark was 75% and chance gives 50%. No other reagent or sort of surface was tested. Si(CH₃)₄, which doesn't react, lay above SiCl₄ on 5 of the 5 fluorides that have both values, where the mark was 5 of 6. No single step's measured barrier was found. RPBE has no dispersion term, so can put a state that dispersion binds, as it does a large adsorbed molecule, far too high. The methods' agreement is therefore also counted without it. A search with twice the effort and another seed led DFT to a highest saddle or a product over 0.1 eV lower in 8 of 28 repeated cases (by up to 1.19 eV), and to another sort of outcome in 3. On bare oxides alone, it found a lower one in 4 of 7. "], "members": [{"member": "CH₃", "note": "F* + Si(CH₃)₄ → CH₃* + SiF(CH₃)₃. Its own record lists a doubt.", "r²SCAN+rVV10": -0.7, "HSE06-D3(BJ)": -0.71, "rev-vdW-DF2": -0.56, "RPBE": 0.0, "ωB97M-V": -0.68}, {"member": "Cl", "note": "F* + SiCl₄ → Cl* + SiFCl₃. Its own record lists a doubt.", "r²SCAN+rVV10": -0.74, "HSE06-D3(BJ)": -0.74, "rev-vdW-DF2": -0.58, "RPBE": 0.19, "ωB97M-V": -0.71}], "agreement": {"margin": 0.03, "all methods but RPBE": {"on_each_member's_sign": {"agree": 2, "disagree": 0}, "on_each_pair's_order": {"agree": 0, "disagree": 0, "too_close_to_tell": 1}}, "all methods": {"on_each_member's_sign": {"agree": 0, "disagree": 1, "too_close_to_tell": 1}, "on_each_pair's_order": {"agree": 0, "disagree": 1}}, "HSE06-D3(BJ) against r²SCAN+rVV10": {"on_each_member's_sign": {"agree": 2, "disagree": 0}, "on_each_pair's_order": {"agree": 0, "disagree": 0, "too_close_to_tell": 1}, "mean_difference": -0.005, "mean_absolute_difference_as_percent_of_the_mean_size": 0.7, "mean_absolute_difference_in_changes_between_members_as_percent_of_their_mean_size": 25.0}, "rev-vdW-DF2 against r²SCAN+rVV10": {"on_each_member's_sign": {"agree": 2, "disagree": 0}, "on_each_pair's_order": {"agree": 0, "disagree": 0, "too_close_to_tell": 1}, "mean_difference": 0.15, "mean_absolute_difference_as_percent_of_the_mean_size": 20.8, "mean_absolute_difference_in_changes_between_members_as_percent_of_their_mean_size": 50.0}, "ωB97M-V against r²SCAN+rVV10": {"on_each_member's_sign": {"agree": 2, "disagree": 0}, "on_each_pair's_order": {"agree": 0, "disagree": 0, "too_close_to_tell": 1}, "mean_difference": 0.025, "mean_absolute_difference_as_percent_of_the_mean_size": 3.5, "mean_absolute_difference_in_changes_between_members_as_percent_of_their_mean_size": 25.0}, "RPBE against r²SCAN+rVV10": {"on_each_member's_sign": {"agree": 0, "disagree": 1, "too_close_to_tell": 1}, "on_each_pair's_order": {"agree": 0, "disagree": 1}, "mean_difference": 0.815, "mean_absolute_difference_as_percent_of_the_mean_size": 113.2, "mean_absolute_difference_in_changes_between_members_as_percent_of_their_mean_size": 575.0}}}, {"quantity": "the reaction energy, in eV", "methods_and_checks": ["A model of a step in thermal atomic layer etching. Materials and reagents are varied systematically, so this pair needn't be a known or workable etch. A star marks what is bound to the surface. Each gas is the one written molecule, though some would condense or form dimers, as those of Al and Ga do strongly. Plane-wave PAW DFT on slabs in the DFT code, with no zero-point terms. A learned potential proposed the structures, r²SCAN+rVV10 converged them, and any other method is a single point on those. This sort missed our check against the temperatures at which chlorosilanes begin to exchange Cl for F on fluoride powders, which tests only an order. Over 14 cases, the path's highest point over the free reagent in r²SCAN+rVV10 put 16 of 22 like pairs (73%) in the measured order, where the mark was 75% and chance gives 50%. No other reagent or sort of surface was tested. Si(CH₃)₄, which doesn't react, lay above SiCl₄ on 5 of the 5 fluorides that have both values, where the mark was 5 of 6. No single step's measured barrier was found. RPBE has no dispersion term, so can put a state that dispersion binds, as it does a large adsorbed molecule, far too high. The methods' agreement is therefore also counted without it. A search with twice the effort and another seed led DFT to a highest saddle or a product over 0.1 eV lower in 8 of 28 repeated cases (by up to 1.19 eV), and to another sort of outcome in 3. On bare oxides alone, it found a lower one in 4 of 7. "], "members": [{"member": "CH₃", "note": "F* + Si(CH₃)₄ → CH₃* + SiF(CH₃)₃. Its own record lists a doubt.", "r²SCAN+rVV10": 0.25, "HSE06-D3(BJ)": 0.24, "rev-vdW-DF2": 0.22, "RPBE": 0.23, "ωB97M-V": 0.21}, {"member": "Cl", "note": "F* + SiCl₄ → Cl* + SiFCl₃. Its own record lists a doubt.", "r²SCAN+rVV10": -0.22, "HSE06-D3(BJ)": -0.2, "rev-vdW-DF2": -0.16, "RPBE": -0.14, "ωB97M-V": -0.23}], "agreement": {"margin": 0.03, "all methods but RPBE": {"on_each_member's_sign": {"agree": 2, "disagree": 0}, "on_each_pair's_order": {"agree": 1, "disagree": 0}}, "all methods": {"on_each_member's_sign": {"agree": 2, "disagree": 0}, "on_each_pair's_order": {"agree": 1, "disagree": 0}}, "HSE06-D3(BJ) against r²SCAN+rVV10": {"on_each_member's_sign": {"agree": 2, "disagree": 0}, "on_each_pair's_order": {"agree": 1, "disagree": 0}, "mean_difference": 0.005, "mean_absolute_difference_as_percent_of_the_mean_size": 6.4, "mean_absolute_difference_in_changes_between_members_as_percent_of_their_mean_size": 6.4}, "rev-vdW-DF2 against r²SCAN+rVV10": {"on_each_member's_sign": {"agree": 2, "disagree": 0}, "on_each_pair's_order": {"agree": 1, "disagree": 0}, "mean_difference": 0.015, "mean_absolute_difference_as_percent_of_the_mean_size": 19.1, "mean_absolute_difference_in_changes_between_members_as_percent_of_their_mean_size": 19.1}, "ωB97M-V against r²SCAN+rVV10": {"on_each_member's_sign": {"agree": 2, "disagree": 0}, "on_each_pair's_order": {"agree": 1, "disagree": 0}, "mean_difference": -0.025, "mean_absolute_difference_as_percent_of_the_mean_size": 10.6, "mean_absolute_difference_in_changes_between_members_as_percent_of_their_mean_size": 6.4}, "RPBE against r²SCAN+rVV10": {"on_each_member's_sign": {"agree": 2, "disagree": 0}, "on_each_pair's_order": {"agree": 1, "disagree": 0}, "mean_difference": 0.03, "mean_absolute_difference_as_percent_of_the_mean_size": 21.3, "mean_absolute_difference_in_changes_between_members_as_percent_of_their_mean_size": 21.3}}}]}